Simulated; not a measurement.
{"formula": "Rb3InPu3S8", "space_group": "R-3m", "property": "orbital make-up of the electronic states", "method": {"name": "r²SCAN+rVV10, with Löwdin's projections of the states", "program": "our DFT code", "known_error": "In our tests on 61 crystals, our DFT code and VASP agreed within 0.05 eV on a centre and 1 point on a share nine times in ten, but another choice of orbitals often changes a share by 10 to 60% of itself, and typically moves a centre by 0.1 eV, or by 0.3 for an early metal's d and 0.7 for a metal's p."}, "notes": ["Our DFT code projects the states on free atoms' orbitals, made orthogonal by Löwdin's method, and our own script averages over energy, so counts and shares are approximate.", "A shell's centre is the mean energy of the middle 80% of its filled states, over all its element's atoms, and its marks are the means around their 10% and 90% points. Its count includes its share of the bonds, so a formally empty shell has one too.", "Energies are from the Fermi level, and states are counted down to −12 eV, or −17 for Rb 4p, In 5s, In 5p, Pu 6d and S 3p. A shell may have gaps between its marks, so its centre is a mean and needn't be a level. Weight in a distant band can pull a mark far out, and the centre too.", "In reality the 5f states of Pu are much changed by spin–orbit coupling and by correlation, which are left out, so their figures are only a rough guide.", "Densities of states are of both spins, and are converged to about 5%, except beside narrow peaks and in dips. Those at the Fermi level are averaged over about 0.1 eV, so beside a steep edge they take in its tail.", "The empty d shell of Rb isn't projected on, though those of Ca, Sr and Ba are. So the other atoms' figures take in part of that weight, and can read up to about a fifth higher than they would beside one of those three.", "The rest of the states lies in shells that aren't named, such as most elements' outer s, or in no orbital, as between the atoms. Most metals' empty p shells aren't projected on, so their neighbours' counts and shares take in part of that weight.", "The d shell of Pu is wide enough to take in part of the neighbours' states, so its weight in the filled states and at the Fermi level can be too high.", "These states are calculated without spin–orbit coupling, which would split In 5p and Rb 4p.", "The remaining notes are on the crystal's structure and ground state.", "A partly filled 5f shell has several states in r²SCAN, and a calculation can end in one that is up to 0.1 eV per atom above the lowest, with another gap and another ranking of the magnetic orders.", "r²SCAN+rVV10 can give a metal moments that are too large, or that the real one lacks, and can choose the wrong order."], "caution": "The crystal's structure or ground state is in some doubt; see the notes after the results.", "values": {"filled_shells": {"Rb 4p": {"electrons_per_atom": 6.0, "centre_eV": -11.44, "lower_mark_eV": -12.0, "upper_mark_eV": -11.2}, "In 5s": {"electrons_per_atom": 0.9, "centre_eV": -6.52, "lower_mark_eV": -12.9, "upper_mark_eV": -4.9}, "In 5p": {"electrons_per_atom": 1.5, "centre_eV": null, "lower_mark_eV": null, "upper_mark_eV": -3.0}, "Pu 6d": {"electrons_per_atom": 2.1, "centre_eV": null, "lower_mark_eV": null, "upper_mark_eV": -2.3}, "Pu 5f": {"electrons_per_atom": 5.2, "centre_eV": -1.33, "lower_mark_eV": -2.6, "upper_mark_eV": -0.4}, "S 3p": {"electrons_per_atom": 4.7, "centre_eV": -2.79, "lower_mark_eV": -4.1, "upper_mark_eV": -1.7}}, "states_at_the_fermi_level_per_eV_per_atom": 0.55, "mean_states_per_eV_per_atom_in_ranges_from_the_fermi_level": {"−1.5 to 0 eV": 0.62, "−0.3 to 0 eV": 0.44, "0 to 0.3 eV": 0.22, "0 to 1.5 eV": 0.35}, "shares_at_the_fermi_level_percent": {"Pu 5f": 95, "S 3p": 3, "Pu 6d": 1, "the rest": 1}, "states_at_the_fermi_level_per_eV_per_atom_of_its_element": {"In 5s": 0.009, "In 5p": 0.001, "Pu 6d": 0.039, "Pu 5f": 2.63, "S 3p": 0.028}}, "structure": {"cell": {"a": 8.071, "c": 23.102}, "sites": [["Rb", "9d", 0.5, 0, 0.5], ["In", "3a", 0, 0, 0], ["Pu", "9e", 0.5, 0, 0], ["S", "6c", 0, 0, 0.2684], ["S", "18h", 0.1618, 0.8382, 0.0622]], "relaxed_in": "r²SCAN+rVV10", "starting_structure": "a calculated one from the Alexandria database"}, "ground_state": {"method": "r²SCAN+rVV10", "program": "our DFT code", "energy_above_hull_meV_per_atom": 34, "magnetic_order": "ferromagnetic", "kind_of_order_is_decided_in_this_method": false}, "notes_on_the_results": {"notes": ["Part of In 5p lies far down, among the s bands, which pull its lower mark down to −12.7 eV, and can pull its centre too, which comes out at −6.34 eV, so neither is given as a value.", "Part of Pu 6d lies far down, among the s bands, which pull its lower mark down to −12.8 eV, and can pull its centre too, which comes out at −5.17 eV, so neither is given as a value.", "Within 1.5 eV of the Fermi level the density of states, per eV and atom and averaged over about 0.1 eV, is highest (1.37) at −1.20 eV. It stays above half of that from −1.48 to −0.93 eV. Unaveraged, it is under 0.002, as in a gap or a very light band, from about −0.61 to −0.31 eV.", "The remaining notes are on the crystal's structure and ground state.", "The ground state's moments on plutonium are the spins alone, without the orbital moments that spin–orbit coupling brings. The real moments on plutonium, and their order, may be quite different, or they may vanish.", "The magnetic order is undecided, since the lowest states are too close to rank with confidence.", "The ground state's Fermi level lies less than 0.1 eV below a gap of about 0.4 eV, with 1 hole between them for every 15 atoms. r²SCAN puts the filled 5f levels of plutonium too high and the empty ones too low, which can close a gap, and then makes its magnetic order unreliable.", "Spin–orbit coupling takes the ground state's density of states at the Fermi level from 0.55 to 0.68 per eV per atom."]}, "run_times": {"this_property": ["Our DFT code, r²SCAN+rVV10 single point with density of states (15 atoms, 6×6×6 k-mesh, 10×10×10 k-mesh for the density of states, spin-polarised): 2.6 min on 16 vCPUs (Intel Xeon)."]}}